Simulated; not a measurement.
{"formula": "BaLa4Cu5O12", "space_group": "P4/m", "property": "magnetic ground state among collinear orders", "method": {"name": "r²SCAN", "program": "dft", "known_error": "On insulators without a U in our tests, it told rightly whether a magnet has a net moment or is an antiferromagnet in 124 of 135, missed measured ordered moments by 0.4 μB on average, and gave an order to 9 of 22 that really have none. Its competing phases and elements may have used any of our builds. Put on one zero, their energies agreed within 0.13 meV per atom in nine of ten, but about one magnetic run in fifty ended in another state."}, "notes": ["The moments are spins alone, and a site's is that within a sphere whose radius is about 0.4 of its atom's shortest bond.", "A label such as Cu1 counts that element's sites, in the structure's order.", "r²SCAN binds monovalent Cu in oxides too weakly against divalent Cu and the metal, by about 0.1 eV for each Cu atom in our test against measurement. So it makes Cu₂O unstable against CuO and Cu, though the real one is stable."], "caution": "Some of these results are doubtful; see the notes after them.", "structure": {"cell": {"a": 8.661, "c": 3.846}, "sites": [["Ba", "1a", 0, 0, 0], ["La", "4j", 0.2022, 0.3733, 0], ["Cu", "1d", 0.5, 0.5, 0.5], ["Cu", "4k", 0.0945, 0.6688, 0.5], ["O", "4j", 0.0901, 0.6533, 0], ["O", "4k", 0.1046, 0.2334, 0.5], ["O", "4k", 0.2881, 0.5558, 0.5]], "relaxed_in": "r²SCAN", "starting_structure": "a calculated one from the Materials Project"}, "values": {"magnetic_order": "antiferromagnetic", "kind_of_order_is_decided_in_this_method": true, "net_moment_μB_per_formula_unit": 0.0, "site_moments_μB": {"Cu1": [0.42, -0.42], "Cu2": [0.47, -0.47], "O2": [0.07, -0.07]}, "list_of_orders": [{"order": "the ground state's order (spins opposed in none of the Cu2–Cu2 pairs at 3.31 Å, all of the Cu1–Cu2 pairs at 3.80 Å, all of the Cu1–Cu1 pairs at 3.85 Å, all of the Cu2–Cu2 pairs at 3.85 Å and none at 4.23 Å)", "energy_meV_per_magnetic_atom": -54}, {"order": "spins opposed in all of the Cu2–Cu2 pairs at 3.31 Å, all of the Cu1–Cu2 pairs at 3.80 Å, all of the Cu1–Cu1 pairs at 3.85 Å, all of the Cu2–Cu2 pairs at 3.85 Å and all at 4.23 Å", "energy_meV_per_magnetic_atom": -50}, {"order": "spins opposed in all of the Cu2–Cu2 pairs at 3.31 Å, half of the Cu1–Cu2 pairs at 3.80 Å, all of the Cu1–Cu1 pairs at 3.85 Å, all of the Cu2–Cu2 pairs at 3.85 Å and none at 4.23 Å", "energy_meV_per_magnetic_atom": -19.8}, {"order": "parallel spins on Cu1 with Cu2 opposed (0.2 μB on only 1/5 of the Cu)", "energy_meV_per_magnetic_atom": 0}]}, "ground_state": {"method": "r²SCAN", "program": "dft", "energy_above_hull_meV_per_atom": 6}, "notes_on_the_results": {"notes": ["By their coarse meshes of k-points, the list's energies can be several meV off.", "Spins are parallel out to 3.35 Å, and opposed in all of the Cu1–Cu2 pairs at 3.80 Å and in all of the Cu1–Cu1 pairs at 3.85 Å. The pairs that O bridges at over 140° are Cu–O–Cu at 3.80 Å (164°) and 3.85 Å (172°), all opposed; and Cu–O–Cu at 4.22 Å (175°), all parallel.", "This is the lowest state found from 18 collinear starts. The list's distances and energies, per Cu, are from rougher runs with fewer k-points, on the structure relaxed from parallel spins. With the two compared states relaxed and with the full k-points, this state lies 58 meV per Cu below the state with weak moments. In the list, the state at 0 is a metal.", "Without a U, the gap in r²SCAN of a compound with moments on an open d shell can be several times too narrow."]}}